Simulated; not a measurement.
{"property": "formation energy and charge levels of a defect in a 2D semiconductor or insulator", "host": "monolayer ZrSe₂ (1T)", "formula": "ZrSe2", "defect": "the atoms of OH on a site of Se", "symbol": "OH_Se", "series": ["Groups on a site of Se, in monolayer ZrSe₂, with what is put in changing", "Monolayers with OH on the site of an anion, with the host changing"], "method": "Plane-wave PAW DFT in our DFT code, on a free-standing monolayer that repeats only in its plane, with no symmetry and no vibrations. r²SCAN+rVV10 made 85 rough relaxations in a cell of 36 sites at one k-point, from different sites, remade bonds, random moves and net spins, and from the lowest neutral shapes among 120 relaxations in the learned potential PET-MAD and in another. r²SCAN+rVV10 relaxed the lowest few at each charge in the main cell of 108 sites at Γ, and HSE06, which has no dispersion here, relaxed the lowest few of those, and each charge's shape at the next. r²SCAN+rVV10 also tried HSE06's lowest. rev-vdW-DF2 relaxed only r²SCAN+rVV10's lowest, or failing that HSE06's. Each of these three functionals has its own lattice, which is held. Forces were brought under 0.025 eV/Å. The charges from −2 to +2 were tried. The screened hybrid is a single point on HSE06's structure. It is r²SCAN with a share of exact exchange that follows the sheet's calculated screening, from 7% at short range to 100% at long range. Spin–orbit coupling is only in the values that name it, which are single points with any moment along the normal. Each listed charge's lowest state in the main cell was tested by our DFT code's search for lower electronic states. A charged cell is corrected to a lone defect by our own form of the dielectric-slab correction (after Komsa and others, Phys. Rev. X 4, 031044), with r²SCAN+rVV10's static polarisabilities and the far atoms' potentials.", "lab_check_and_known_error": "This kind missed its lab check for levels, sites and ionisation energies, and passed it for the type of doping. The levels were measured by tunnelling in Mo and W dichalcogenides on substrates, while these sheets are free, and are themselves uncertain by 0.1 to 0.35 eV. With spin–orbit shifts added, HSE06's one-electron levels missed 21 measured depths by 0.30 eV on average (14% of the gap, against a mark of 10%), mostly by being shallower, and ordered 87% of clearly different pairs rightly. Its charge transition levels missed 12 by 0.29 eV (15%), the screened hybrid's by 0.27 (14%), and both ordered only 55% rightly. HSE06 had the measured type of doping in 24 of 26 cases, and the site, shape or spin in 10 of 14, some of them measured on thicker crystals, and two hosts' ionisation energies missed by 3% on average. Before doubtful measurements were set aside those were 25 of 29, 10 of 15 and, for three hosts, 6%. No formation energy was checked against a measurement. In r²SCAN+rVV10, and mostly in Mo and W dichalcogenides, a cell about twice as large moved formation energies and levels by 0.02 eV on average (under 1% of the mean energy or gap), though a shallow carrier's can move by 0.2. In that functional VASP repeated 49 formation energies to 0.02 eV on average (0.7% of their mean size), and 99 levels to under 0.01 eV (0.3% of the gap). In 59 cases from across this kind, a search with three times the starts found an HSE06 state that was over 0.1 eV lower (4% of a typical gap) at 10 of 195 charges, by up to 0.85 eV, though at none in a Mo or W dichalcogenide.", "definitions": "A defect counts as named while its guests stay near their sites and no other atom leaves its own by most of a bond. Other defects of the same atoms, such as swaps, weren't searched in full. Charge transition levels are thermodynamic, between the lowest shapes and spins found at each charge, and include the weakly screened energy of charging a sheet in vacuum. Of the band gaps, only the screened hybrid's and G₀W₀'s have that energy too, so a level just beyond another method's edge (a negative depth) can be inside a free sheet's gap. The screened hybrid's depths can be a few tenths of an eV too large, as its gap is mostly wider than G₀W₀'s and lacks spin–orbit coupling. A substrate or a dielectric would narrow the gap, and make donors and acceptors shallower. A carrier spreads over the cell if its mean weight on the outer half of the atoms is over 60% of that on all. A charge that is only such a carrier isn't counted, and a method that doesn't hold a charge has no value for its levels. A defect that is positive at mid-gap acts as a donor, and one that is negative as an acceptor, while a neutral one may still be a deep trap. There two charges are given where a level lies within 0.1 eV, and a neutral defect's spread carrier counts as given up. The screening length is 2π times the in-plane polarisability. One-electron levels are Kohn–Sham eigenvalues above that method's valence band, aligned by the far atoms with no charge correction. They're among the ten bands on either side of the last filled one, less those that spread over the cell. Without spin or spin–orbit coupling each holds two electrons. HSE06's solid reservoirs have r²SCAN+rVV10's cells, which are scaled to its own minimum unless they hold layers, chains or molecules. In a limit that is rich in one of the host's elements, the monolayer sets the other's, and no further compound is considered. A method in which the monolayer is unstable against its elements has no such limits. Heights count from the bent sheet, and nearest atoms are in Å from the defect's middle, with z along the normal. Moments are Hirshfeld's. A small v is a vacancy.", "notes": ["At the charge +2, r²SCAN+rVV10 didn't hold a further hole at the defect.", "At the charge -2, r²SCAN+rVV10 didn't hold a further electron at the defect."], "host_values": {"lattice_constants_Å": {"HSE06": [3.792], "r²SCAN+rVV10": [3.793], "rev-vdW-DF2": [3.777]}, "bonds_in_HSE06_Å": {"Zr–Se": [2.69]}, "band_gap_eV": {"HSE06": 1.21, "screened hybrid": 1.82, "r²SCAN+rVV10": 0.84, "rev-vdW-DF2": 0.46, "r²SCAN+rVV10 with spin–orbit coupling": 0.69, "G₀W₀ from r²SCAN, on HSE06's structure": 1.74}, "valence_band_from_the_vacuum_eV": {"HSE06": -6.18, "screened hybrid": -6.5, "r²SCAN+rVV10": -5.99, "rev-vdW-DF2": -5.76, "r²SCAN+rVV10 with spin–orbit coupling": -5.83}, "static_screening_length_in_r²SCAN+rVV10_Å": 169.1, "carriers_trapped_by_the_perfect_sheet": {"about": "In the same cells and methods, the sheet with no defect was searched for a pair of holes or of electrons that traps itself, from joined atoms and broken bonds, and in HSE06 for a single carrier, from a few distortions. A positive depth means that they are lower trapped than in the band, and a negative one that the state is metastable. No barrier to trapping was calculated, and none of this was checked against a measurement.", "states": [{"carriers": "two holes", "structure_in_HSE06": "Of the host's atoms, these have drawn together: Se–Se from 3.79 to 2.39 Å. Of the host's atoms, these have drawn apart: Se–Zr from 2.69 to 3.69 Å (×2). The sheet bends by 0.3 Å across the cell.", "transition": "(+2/0)", "above_the_valence_band_eV": {"HSE06": -0.48, "screened hybrid": -0.25, "r²SCAN+rVV10": -0.73}}]}, "formation_energy_eV_per_formula_unit": {"HSE06": -4.71, "r²SCAN+rVV10": -4.49, "rev-vdW-DF2": -3.9}}, "formation_energy_when_neutral_eV": {"caution": "Some of these results are doubtful; see the notes after them.", "from O₂ gas, H₂ gas and solid Se (P3_121)": {"HSE06": -1.75, "r²SCAN+rVV10": -2.09, "rev-vdW-DF2": -2.3}, "on the two limits": "They are lower bounds, since a guest's own compounds with the host's elements may form first, which can raise them by several eV.", "Zr-rich, with O from O₂ gas and H from H₂ gas": {"HSE06": -4.11, "r²SCAN+rVV10": -4.33, "rev-vdW-DF2": -4.24}, "Se-rich, with O from O₂ gas and H from H₂ gas": {"HSE06": -1.75, "r²SCAN+rVV10": -2.09, "rev-vdW-DF2": -2.3}, "notes_on_the_results": {"caution": ["A carrier spreads over the cell, so this value depends on the cell's size. In r²SCAN+rVV10 it moves by +0.12 eV from Γ to the zone's boundary."]}}, "charge_with_the_Fermi_level_at_mid_gap": {"HSE06": "+1", "screened hybrid": "+1", "r²SCAN+rVV10": "+1", "rev-vdW-DF2": "+1"}, "charges_stable_within_the_gap": {"HSE06": [1, -1], "screened hybrid": [1, -1]}, "charge_transition_levels": [{"transition": "(+1/0)", "caution": "Some of these results are doubtful; see the notes after them.", "from_the_vacuum_eV": {"HSE06": -5.15, "screened hybrid": -5.18, "r²SCAN+rVV10": -5.3, "rev-vdW-DF2": -5.44, "r²SCAN+rVV10 with spin–orbit coupling": -5.29}, "above_the_valence_band_eV": {"HSE06": 1.03, "screened hybrid": 1.32, "r²SCAN+rVV10": 0.69, "rev-vdW-DF2": 0.32, "r²SCAN+rVV10 with spin–orbit coupling": 0.54}, "below_the_conduction_band_eV": {"HSE06": 0.18, "screened hybrid": 0.5, "r²SCAN+rVV10": 0.15, "rev-vdW-DF2": 0.14, "r²SCAN+rVV10 with spin–orbit coupling": 0.15}, "notes_on_the_results": {"caution": ["A carrier spreads over the cell, so this is a shallow, band-like level whose depth is mostly set by the cell's size, above all in the screened hybrid. In r²SCAN+rVV10 it moves by +0.05 eV from Γ to the zone's boundary. In HSE06 the charge 0 is never the lowest (negative U)."]}}, {"transition": "(0/-1)", "caution": "Some of these results are doubtful; see the notes after them.", "from_the_vacuum_eV": {"HSE06": -5.37, "screened hybrid": -5.43, "r²SCAN+rVV10": -5.31, "rev-vdW-DF2": -5.36, "r²SCAN+rVV10 with spin–orbit coupling": -5.31}, "above_the_valence_band_eV": {"HSE06": 0.81, "screened hybrid": 1.06, "r²SCAN+rVV10": 0.68, "rev-vdW-DF2": 0.4, "r²SCAN+rVV10 with spin–orbit coupling": 0.52}, "below_the_conduction_band_eV": {"HSE06": 0.4, "screened hybrid": 0.76, "r²SCAN+rVV10": 0.16, "rev-vdW-DF2": 0.05, "r²SCAN+rVV10 with spin–orbit coupling": 0.17}, "notes_on_the_results": {"caution": ["A carrier spreads over the cell at one of the two charges, so this value depends on the cell's size. In r²SCAN+rVV10 it moves by -0.01 eV from Γ to the zone's boundary. In HSE06 at the charge -1 the group has parted, so this level includes breaking its bond. In HSE06 the charge 0 is never the lowest (negative U)."]}}, {"transition": "(+1/-1)", "caution": "Some of these results are doubtful; see the notes after them.", "from_the_vacuum_eV": {"HSE06": -5.26, "screened hybrid": -5.3, "r²SCAN+rVV10": -5.3, "rev-vdW-DF2": -5.4, "r²SCAN+rVV10 with spin–orbit coupling": -5.3}, "above_the_valence_band_eV": {"HSE06": 0.92, "screened hybrid": 1.19, "r²SCAN+rVV10": 0.69, "rev-vdW-DF2": 0.36, "r²SCAN+rVV10 with spin–orbit coupling": 0.53}, "below_the_conduction_band_eV": {"HSE06": 0.29, "screened hybrid": 0.63, "r²SCAN+rVV10": 0.16, "rev-vdW-DF2": 0.1, "r²SCAN+rVV10 with spin–orbit coupling": 0.16}, "notes_on_the_results": {"caution": ["In HSE06 at the charge -1 the group has parted, so this level includes breaking its bond."]}}], "agreement_of_the_methods": "HSE06, r²SCAN+rVV10 and rev-vdW-DF2 agree on the sign of the formation energy from the elements, and span 0.55 eV, or 24% of the largest. HSE06, screened hybrid, r²SCAN+rVV10 and rev-vdW-DF2 agree on its charge at mid-gap. From the vacuum, the 4 functionals' (+1/0) levels span 0.29 eV, or 24% of HSE06's gap. From the vacuum, the 4 functionals' (0/-1) levels span 0.12 eV, or 10% of HSE06's gap. From the vacuum, the 4 functionals' (+1/-1) levels span 0.14 eV, or 12% of HSE06's gap.", "states": [{"charge": 1, "method": "HSE06", "net_spin_μB": 0, "structure": "One O lies 0.79 Å inwards from a site of Se, with 1 H at 0.97 Å and 3 Zr at 2.38 (×2) and 2.39 Å. One H lies 0.18 Å outwards from a site of Se, with 1 O at 0.97 Å. The sheet bends by 0.2 Å across the cell.", "Bader_charges_e": ["O -1.37", "H +0.60"], "one_electron_levels_in_the_gap_eV": {"HSE06": [], "r²SCAN+rVV10 with spin–orbit coupling": []}, "charge_correction_eV": 0.42, "nearest_atoms": ["O 0.00 -0.01 0.59", "H 0.00 0.01 1.56", "Zr 0.01 -2.21 -0.30", "Zr 1.91 1.10 -0.31", "Zr -1.91 1.10 -0.31", "Se -1.93 -1.13 -1.81", "Se 1.94 -1.13 -1.81", "Se 0.01 2.23 -1.82", "Se -1.83 3.16 1.39", "Se 1.84 3.16 1.39", "Se -3.65 0.01 1.39", "Se 3.66 0.01 1.39", "Se 1.82 -3.18 1.40", "Se -1.82 -3.18 1.40"]}, {"charge": 0, "method": "HSE06", "net_spin_μB": 1, "structure": "One O lies 0.79 Å inwards from a site of Se, with 1 H at 0.96 Å and 3 Zr at 2.38 (×2) and 2.39 Å. One H lies 0.18 Å outwards from a site of Se, with 1 O at 0.96 Å. The sheet bends by 0.2 Å across the cell.", "Bader_charges_e": ["O -1.37", "H +0.60"], "electrons_spread_over_the_cell": 1, "one_electron_levels_in_the_gap_eV": {"HSE06": [], "r²SCAN+rVV10 with spin–orbit coupling": []}, "nearest_atoms": ["O 0.00 0.00 0.59", "H 0.00 0.00 1.56", "Zr 0.00 -2.20 -0.30", "Zr 1.91 1.10 -0.30", "Zr -1.92 1.11 -0.30", "Se 1.94 -1.12 -1.81", "Se 0.00 2.24 -1.81", "Se -1.94 -1.12 -1.82", "Se 1.82 -3.17 1.41", "Se 3.65 0.01 1.40", "Se -1.84 3.16 1.40", "Se 1.84 3.16 1.40", "Se -3.66 0.01 1.40", "Se -1.82 -3.17 1.40"], "next_states_found": [{"higher_by_eV": {"HSE06": 0.65}, "net_spin_μB": 1, "structure": "One O lies 0.89 Å inwards and 0.14 Å sideways from a site of Se, with 3 Zr at 2.05 and 2.11 (×2) Å. One H lies 0.75 Å from the sheet's middle plane, in line with a site of Se on the sheet's far side along the normal, with 3 Zr at 2.04 (×2) and 2.06 Å. Of the host's atoms, these have drawn together: Zr–Zr from 3.79 to 3.25 Å and Zr–Zr from 3.79 to 3.44 Å (×2)."}]}, {"charge": -1, "method": "HSE06", "net_spin_μB": 0, "structure": "One O lies 0.91 Å inwards and 0.13 Å sideways from a site of Se, with 3 Zr at 2.06 and 2.11 (×2) Å. One H lies 0.73 Å from the sheet's middle plane, in line with a site of Se on the sheet's far side along the normal, with 3 Zr at 2.04 (×2) and 2.06 Å. Of the host's atoms, these have drawn together: Zr–Zr from 3.79 to 3.25 Å and Zr–Zr from 3.79 to 3.44 Å (×2).", "Bader_charges_e": ["O -1.32", "H -0.51"], "one_electron_levels_in_the_gap_eV": {"HSE06": [], "r²SCAN+rVV10 with spin–orbit coupling": []}, "charge_correction_eV": 0.4, "nearest_atoms": ["O 0.00 -1.14 0.62", "H 0.00 1.14 0.73", "Zr -1.63 0.09 0.08", "Zr 1.62 0.09 0.08", "Zr 0.00 3.12 0.15", "Zr 0.00 -3.06 -0.14", "Se -2.05 2.28 1.65", "Se 2.05 2.28 1.65", "Se 0.00 1.26 -1.79", "Se 1.95 -2.05 -1.67", "Se -1.95 -2.05 -1.67", "Se 3.68 -1.00 1.54", "Se -3.68 -1.00 1.54", "Se 1.83 -4.25 1.47", "Se -1.83 -4.25 1.47"]}], "lowest_neutral_shapes_of_the_search": [{"method": "r²SCAN+rVV10, roughly, in the small cell", "above_the_lowest_eV": 0.0, "net_spin_μB": 1, "structure": "One O lies 0.77 Å inwards from a site of Se, with 1 H at 0.97 Å and 3 Zr at 2.37 (×2) and 2.41 Å. One H lies 0.20 Å outwards from a site of Se, with 1 O at 0.97 Å."}, {"method": "r²SCAN+rVV10, roughly, in the small cell", "above_the_lowest_eV": 0.3, "net_spin_μB": 1, "structure": "One O lies 0.97 Å inwards and 0.07 Å sideways from a site of Se, with 3 Zr at 2.09 and 2.14 (×2) Å. One H lies 1.36 Å beyond the sheet's outer plane of atoms, in line with a site of Se along the normal, with 1 Se at 1.47 Å. Of the host's atoms, these have drawn together: Zr–Zr from 3.79 to 3.43 Å."}, {"method": "r²SCAN+rVV10, roughly, in the small cell", "above_the_lowest_eV": 0.4, "net_spin_μB": 1, "structure": "One O lies 1.02 Å inwards from a site of Se, with 3 Zr at 2.10, 2.12 and 2.17 Å. One H lies 0.44 Å beyond the sheet's outer plane of atoms, with 1 Se at 1.50 Å and 1 Zr at 2.39 Å. Of the host's atoms, these have drawn apart: Se–Zr from 2.69 to 3.24 Å."}, {"method": "r²SCAN+rVV10, roughly, in the small cell", "above_the_lowest_eV": 0.46, "net_spin_μB": 1, "structure": "One O lies 0.94 Å inwards from a site of Se, with 3 Zr at 2.10, 2.12 and 2.15 Å. One H lies 0.27 Å beyond the sheet's outer plane of atoms, with 1 Se at 1.59 Å and 1 Zr at 2.11 Å."}], "run_times": ["r²SCAN+rVV10 single point in our DFT code (36 atoms): 15 s on 4 vCPUs (AMD EPYC).", "r²SCAN+rVV10 rough relaxations of the search, up to eight in turn, in our DFT code, 15 runs (37 atoms): 58 to 1,144 s each on 4 vCPUs (AMD EPYC, Intel Xeon).", "relaxations with a learned potential, and not DFT (37 atoms): 11 s on one shared H100.", "relaxations with the learned potential PET-MAD, and not DFT (37 atoms): 70 s on 16 vCPUs (Intel Xeon).", "r²SCAN+rVV10 single point in our DFT code, 5 runs (108 to 109 atoms): 51 to 191 s each on 16 vCPUs (AMD EPYC, Intel Xeon).", "r²SCAN+rVV10 relaxation in our DFT code, 9 runs (109 atoms): 112 to 1,045 s each on 16 vCPUs (AMD EPYC, Intel Xeon).", "HSE06 single point in our DFT code (108 atoms): 17 s on one H200.", "HSE06 relaxation in our DFT code, 5 runs (109 atoms): 16 to 25 s each on one H200.", "HSE06 search for a lower electronic state in our DFT code, 3 runs (109 atoms): 66 to 110 s each on one H200.", "r²SCAN+rVV10 search for a lower electronic state in our DFT code, 3 runs (109 atoms): 236 to 931 s each on 16 vCPUs (AMD EPYC, Intel Xeon).", "screened hybrid single point in our DFT code (108 atoms): 40 s on one H200.", "screened hybrid single point with a search for a lower electronic state in our DFT code, 3 runs (109 atoms): 63 to 341 s each on one H200.", "rev-vdW-DF2 single point in our DFT code (108 atoms): 76 s on 16 vCPUs (AMD EPYC).", "rev-vdW-DF2 relaxation with a search for a lower electronic state in our DFT code, 3 runs (109 atoms): 97 to 399 s each on 16 vCPUs (AMD EPYC).", "r²SCAN+rVV10 spin–orbit single point in our DFT code (108 atoms): 14 s on one H200.", "r²SCAN+rVV10 spin–orbit single point with a search for a lower electronic state in our DFT code, 3 runs (109 atoms): 26 to 87 s each on one H200."]}